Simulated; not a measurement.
{"formula": "In3AsTe3", "space_group": "Cm", "property": "refractive index and optical absorption", "method": {"name": "r²SCAN with spin–orbit coupling, by independent particles, with the shift that would give HSE06's gap without the coupling, and without excitons, local fields or phonons", "program": "dft"}, "notes": ["Optical spectrum by independent particles, in the DFT code with r²SCAN and spin–orbit coupling, on the structure that r²SCAN+rVV10 relaxed, without excitons, local fields or phonons. Each transition is smeared by 0.1 eV, which limits how well an onset is placed.", "The remaining notes are on the crystal's structure and ground state.", "The ground state's two gaps alone don't show whether spin–orbit coupling has inverted the bands."], "caution": "Some of these results are doubtful; see the notes after them.", "values": {"refractive_index_at_589_nm": null, "onset_of_direct_absorption_at_1_per_μm_eV": null}, "structure": {"cell": {"a": 14.464, "b": 4.342, "c": 7.576, "beta": 99.46}, "sites": [["In", "2a", 0, 0, 0], ["In", "2a", 0.2426, 0, 0.7737], ["In", "2a", 0.4944, 0, 0.5207], ["As", "2a", 0.4293, 0, 0.8245], ["Te", "2a", 0.1902, 0, 0.1024], ["Te", "2a", 0.6896, 0, 0.5344], ["Te", "2a", 0.9117, 0, 0.3128]], "relaxed_in": "r²SCAN+rVV10", "starting_structure": "a calculated one, made by putting other elements into a structure from the Materials Project or the Crystallography Open Database and relaxing it with the learned potential PET-OMat"}, "ground_state": {"method": "r²SCAN+rVV10", "program": "dft", "energy_above_hull_meV_per_atom": 8, "magnetic_order": "none"}, "notes_on_the_results": {"notes": ["Since the unshifted direct gap with the coupling is so narrow, none of the figures in these notes is given as a value.", "Every transition is moved up by 0.32 eV, which without the coupling would make the least direct gap 0.45 eV, as in HSE06. The coupling narrows r²SCAN's least direct gap by 0.05 eV, to 0.08 eV, which the shift makes 0.40 eV. It narrows r²SCAN's band gap by 0.06 eV, and the same change turns the 0.45 eV in HSE06 into 0.40 eV.", "Averaged over polarisations, absorption reaches 1 per μm (10⁴ cm⁻¹) at 0.40 eV, which is at the band gap of 0.40 eV, and 10 per μm at 0.41 eV. At 589 nm (2.10 eV) it is 13 per μm. The value at 589 nm is rough: near that height above the edge, a sum on this k-mesh without the coupling is up to 20% off the converged absorption. The absorption that is given below without the coupling is the converged one.", "All polarisations reach 1 per μm together, at 0.40 eV.", "Up to 7 eV, the mean ε₂ has a peak of 14 at 4.6 eV.", "With the ions held, the mean permittivity is 15.77 in the static limit, for a long-wave index of 3.97 and a birefringence of 1.427. At 589 nm the mean refractive index is 3.41 (3.14 along b, 3.43 at 31° from c and 3.67 at 22° from a), with a birefringence of 0.535. That photon's energy lies above the direct gap, so the index there is the real part of a complex one, and can change fast with the wavelength. The mean index rises by 0.0325 from 656 to 486 nm, for an Abbe number of 74.4, which doesn't count, since the crystal absorbs at or near those wavelengths.", "Sunlight (AM1.5G) offers 67.0 mA/cm² above the band gap of 0.40 eV, of which a film 500 nm thick on a mirror, with no reflection at its front, absorbs 61.3. With only the radiative loss of a perfect absorber with that gap, the film's efficiency would be 8.6%.", "Without the coupling, by the same functional and shift, absorption would reach 1 per μm at 0.45 eV, which is at its band gap of 0.45 eV; the spread between polarisations would be 0.69 eV; at 589 nm the absorption would be 12 per μm and the index 3.49; the film's efficiency would be 10.4%.", "The shift exceeds the unshifted direct gap with the coupling, so the strength of the absorption near the edge is uncertain. The coupling could be strong enough here to have inverted the bands, which this crystal's symmetry wouldn't show. If it has, this isn't an ordinary insulator's spectrum. With the coupling the unshifted direct gap is under 0.15 eV. In this sum one k-point at so narrow a gap stands for its whole cell of the mesh, or is missed, so the absorption near the edge and the permittivity can be out several times over.", "The remaining notes are on the crystal's structure and ground state.", "In r²SCAN+rVV10, a gap as narrow as this crystal's is often half the real one, or less."], "on_the_method": {"known_error": "Our tests don't cover a spectrum that fails its checks."}}, "run_times": {"this_property": ["r²SCAN single point, 2 runs (7 atoms): 14 s (48 k-points) and 20 s (160 k-points) on 4 vCPUs.", "r²SCAN single point with band energies (7 atoms, 96 k-points, bands at 141 k-points): 20 s on 16 vCPUs (AMD EPYC).", "r²SCAN single point with band energies, 2 runs (7 atoms, 96 k-points, bands at 16 k-points): 35 s each on 4 vCPUs (Intel Xeon).", "HSE06 single point with band energies, 2 runs (7 atoms, 72 k-points): 87 s (bands at 1 k-point) and 2.6 min (bands at 5 k-points) on 16 vCPUs (AMD EPYC).", "r²SCAN+SOC single point with band energies (7 atoms, 72 k-points, with a search for the band edges): 5.5 min on 16 vCPUs (Intel Xeon).", "r²SCAN+SOC ground state and band symmetries (7 atoms, 144 k-points): 35 s on 16 vCPUs (AMD EPYC).", "r²SCAN+SOC single point with independent-particle optics (7 atoms, 72 k-points, 576-point k-mesh for the optics, 82 empty bands): 7.9 min on 16 vCPUs (AMD EPYC).", "r²SCAN single point with independent-particle optics (7 atoms, 72 k-points, 576-point k-mesh for the optics, 41 empty bands): 48 s on 16 vCPUs (AMD EPYC).", "r²SCAN single point with independent-particle optics (7 atoms, 128 k-points, 41 empty bands): 14 min on 4 vCPUs (Intel Xeon).", "Together these used 6.1 vCPU-hours."]}}